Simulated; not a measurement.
{"material": "amorphous Y₀.₆Zr₀.₄O₁.₇ on GaN", "family": "amorphous insulators on GaN and silicon carbide", "design": {"channel": "GaN", "host": "Y", "guest": "Zr", "share": 0.4, "nitrogen": 0}, "what": "one cell of amorphous Y₀.₆Zr₀.₄O₁.₇", "formula": "Y22Zr15O63", "method": "Quenched from the melt with the learned potential PET-MAD, which also gave the vibrations, and relaxed with its cell in r²SCAN (our DFT code). The gap with vibrations is from one snapshot, so its difference from the gap at rest is noisy. A gap is at Γ. It passes over one filled level for every 20 anions, and up to as many empty ones that are spread over fewer than ten atoms. The optical permittivity is from r²SCAN in VASP.", "check_against_measurements": {"summary": "Barriers for holes were compared with 18 photoemission values from three groups, mostly of simple oxides on GaN. A change of insulator within one group's values was 0.63 eV off, against 1.03 eV for predicting no change, but among the metal oxides alone it was hardly better than predicting no change. Barriers for electrons failed the same check (1.6 eV off, no better than no change), and oxynitrides, the interface's own dipole and the other properties are unchecked.", "properties": {"barrier for holes": {"bar": "missed, with an error in a change of 0.63 eV, where 0.5 was allowed and predicting no change gives 1.03", "least_change_taken_as_resolved": "0.65 eV"}}, "failed": {"barrier for electrons": "an error in a change of 1.63 eV, against a bar of 0.50 and 1.60 for predicting no change"}}, "known_limit": "Against 12 measured cases on GaN and SiC, ten of this method's conduction edges were within about 0.8 eV, as often high as low. MgO's was about 3 eV too low, and that of an oxide of Al and Ti 1.5 eV too high. So a change in the barrier for electrons between insulators was no better than predicting none.", "caveats": ["By our own rule, a cell is partly crystallised if its cations' strongest Bragg peak is over half a perfect crystal's. Glassy ones have 0.15 to 0.4 of it, and some lie between.", "The hybrid's gaps of these glasses can miss those of real films by about 2 eV either way. Silica's is 9.9 eV against a measured 8.9 (Afanas'ev and Stesmans, 2000), and MgO's barriers on GaN are 2.3 eV for holes and 0.1 for electrons, against a measured 1.2 and 2.8 (Supardan and colleagues, 2019)."], "quench_ps": 14.1, "partly_crystallised": false, "density_g_cm3": 5.13, "optical_permittivity_zz": 4.085, "gap_ev": {"r2scan": 4.281, "hse06": 5.325, "dielectric_dependent_pbe0": 6.028, "dielectric_dependent_pbe0_with_vibrations": 5.813}, "cations": {"Y": {"anions_around": 6.591, "median_bond_angstrom": 2.292}, "Zr": {"anions_around": 6.2, "median_bond_angstrom": 2.115}}, "largest_force_left_ev_angstrom": 0.027, "structure_from_learned_potential": {"lattice_angstrom": [[11.211, 0.0, 0.0], [0.0, 11.211, 0.0], [0.0, 0.0, 11.211]], "sites_fractional": [["O", 0.7903, 0.6699, 0.9801], ["Zr", 0.4644, 0.6172, 0.7989], ["O", 0.9169, 0.0887, 0.3716], ["O", 0.7683, 0.3063, 0.466], ["Y", 0.101, 0.4715, 0.4277], ["Zr", 0.3007, 0.2119, 0.898], ["O", 0.4449, 0.5721, 0.2012], ["Y", 0.6143, 0.6405, 0.1102], ["O", 0.1574, 0.4116, 0.2484], ["O", 0.5486, 0.0533, 0.9956], ["Y", 0.8839, 0.2611, 0.633], ["O", 0.387, 0.2238, 0.7347], ["O", 0.7227, 0.7822, 0.5102], ["O", 0.0998, 0.6838, 0.21], ["O", 0.6705, 0.4669, 0.2014], ["Y", 0.6961, 0.0688, 0.852], ["Y", 0.3122, 0.275, 0.55], ["Y", 0.3181, 0.7242, 0.1669], ["O", 0.1524, 0.9847, 0.3234], ["Y", 0.8499, 0.5112, 0.8485], ["O", 0.2122, 0.1021, 0.5827], ["O", 0.2366, 0.8641, 0.0463], ["Zr", 0.7705, 0.363, 0.0866], ["Y", 0.552, 0.3485, 0.7974], ["O", 0.5269, 0.569, 0.9552], ["O", 0.5137, 0.9845, 0.7612], ["O", 0.0019, 0.8287, 0.769], ["O", 0.9762, 0.0945, 0.6073], ["O", 0.9569, 0.424, 0.7121], ["Zr", 0.5995, 0.2155, 0.5174], ["Zr", 0.8096, 0.4666, 0.3524], ["O", 0.4789, 0.0298, 0.2291], ["Y", 0.3514, 0.0023, 0.3722], ["O", 0.1347, 0.2493, 0.8138], ["O", 0.8658, 0.1867, 0.8371], ["O", 0.8602, 0.3206, 0.2489], ["O", 0.5149, 0.6997, 0.6314], ["O", 0.42, 0.9015, 0.536], ["O", 0.9896, 0.8462, 0.4843], ["Zr", 0.072, 0.1215, 0.4515], ["Y", 0.15, 0.46, 0.7593], ["Y", 0.9962, 0.7006, 0.6127], ["Y", 0.1548, 0.7338, 0.8913], ["O", 0.6639, 0.2241, 0.6908], ["O", 0.3993, 0.3237, 0.1935], ["O", 0.4925, 0.7988, 0.0869], ["Zr", 0.77, 0.1753, 0.3087], ["O", 0.7698, 0.9326, 0.9769], ["Y", 0.3801, 0.4602, 0.0387], ["Zr", 0.008, 0.2151, 0.9397], ["O", 0.2784, 0.0399, 0.839], ["O", 0.3664, 0.7581, 0.8414], ["O", 0.9173, 0.5496, 0.4648], ["O", 0.9594, 0.8633, 0.2416], ["O", 0.9353, 0.3753, 0.0074], ["O", 0.1441, 0.6662, 0.4723], ["O", 0.6916, 0.0556, 0.4832], ["Zr", 0.9014, 0.7228, 0.1399], ["Y", 0.8257, 0.9072, 0.3888], ["O", 0.3638, 0.4716, 0.8081], ["O", 0.0669, 0.1706, 0.1213], ["O", 0.2464, 0.1961, 0.3625], ["Y", 0.5125, 0.4286, 0.3253], ["O", 0.7374, 0.7649, 0.2079], ["O", 0.8974, 0.548, 0.1951], ["Zr", 0.6779, 0.6258, 0.5886], ["O", 0.8201, 0.6639, 0.7166], ["Y", 0.0875, 0.0083, 0.7362], ["Zr", 0.2161, 0.2503, 0.1897], ["O", 0.7426, 0.013, 0.2502], ["O", 0.6597, 0.5347, 0.4338], ["O", 0.6928, 0.2073, 0.1141], ["O", 0.9875, 0.8054, 0.003], ["O", 0.2967, 0.8025, 0.3508], ["Zr", 0.8453, 0.8132, 0.8625], ["O", 0.6195, 0.5173, 0.7258], ["O", 0.3176, 0.1323, 0.0711], ["Y", 0.0776, 0.968, 0.1031], ["O", 0.0371, 0.5704, 0.9029], ["Zr", 0.3608, 0.0221, 0.6682], ["O", 0.5909, 0.2399, 0.3223], ["O", 0.2457, 0.6012, 0.0289], ["O", 0.0333, 0.2917, 0.4785], ["O", 0.217, 0.4377, 0.5753], ["O", 0.4616, 0.2884, 0.9631], ["Y", 0.3043, 0.7412, 0.5722], ["Y", 0.4003, 0.9239, 0.949], ["Zr", 0.1071, 0.8029, 0.3513], ["Y", 0.6118, 0.9128, 0.6004], ["O", 0.2108, 0.3466, 0.0129], ["Y", 0.0803, 0.5023, 0.0901], ["O", 0.706, 0.3918, 0.9237], ["O", 0.2287, 0.8861, 0.6668], ["O", 0.4461, 0.1197, 0.5228], ["O", 0.0408, 0.0392, 0.9267], ["O", 0.1698, 0.648, 0.7098], ["Y", 0.6393, 0.9282, 0.1252], ["O", 0.7521, 0.9175, 0.7442], ["Zr", 0.5015, 0.1779, 0.1323], ["O", 0.4838, 0.3604, 0.509]]}, "structure_after_r2scan": {"lattice_angstrom": [[11.125, -0.468, -0.135], [-0.468, 11.391, 0.024], [-0.135, 0.024, 11.085]], "sites_fractional": [["O", 0.7753, 0.684, 0.9691], ["Zr", 0.4776, 0.6092, 0.8011], ["O", 0.9121, 0.0809, 0.3588], ["O", 0.7747, 0.3142, 0.4855], ["Y", 0.1107, 0.4762, 0.4316], ["Zr", 0.2837, 0.1928, 0.8957], ["O", 0.443, 0.5717, 0.2016], ["Y", 0.6214, 0.6394, 0.1182], ["O", 0.1672, 0.4167, 0.2538], ["O", 0.5452, 0.0579, 0.985], ["Y", 0.898, 0.2574, 0.6395], ["O", 0.3836, 0.2189, 0.736], ["O", 0.7239, 0.7842, 0.4989], ["O", 0.1038, 0.6767, 0.2027], ["O", 0.6639, 0.4581, 0.2028], ["Y", 0.6942, 0.0696, 0.8383], ["Y", 0.3001, 0.2773, 0.559], ["Y", 0.3252, 0.7209, 0.1551], ["O", 0.1557, 0.9894, 0.3243], ["Y", 0.8371, 0.5163, 0.8502], ["O", 0.2071, 0.0921, 0.5812], ["O", 0.2479, 0.8554, 0.0305], ["Zr", 0.7734, 0.3569, 0.1023], ["Y", 0.5465, 0.3459, 0.8073], ["O", 0.5293, 0.5618, 0.9626], ["O", 0.5181, 0.9798, 0.7483], ["O", 0.9968, 0.8326, 0.7639], ["O", 0.97, 0.0873, 0.6013], ["O", 0.959, 0.4225, 0.7377], ["Zr", 0.5951, 0.2346, 0.5304], ["Zr", 0.8072, 0.4605, 0.3609], ["O", 0.4733, 0.033, 0.2172], ["Y", 0.3531, 0.0098, 0.3663], ["O", 0.1391, 0.255, 0.7937], ["O", 0.8783, 0.1735, 0.8333], ["O", 0.8544, 0.316, 0.2688], ["O", 0.5204, 0.6993, 0.6304], ["O", 0.4148, 0.9022, 0.5305], ["O", 0.9989, 0.8418, 0.4723], ["Zr", 0.0687, 0.1161, 0.4486], ["Y", 0.1606, 0.457, 0.7596], ["Y", 0.9971, 0.7041, 0.6063], ["Y", 0.1392, 0.7378, 0.8955], ["O", 0.6601, 0.2337, 0.7076], ["O", 0.397, 0.3205, 0.1901], ["O", 0.5051, 0.7968, 0.0741], ["Zr", 0.7543, 0.1608, 0.3307], ["O", 0.7707, 0.9457, 0.9691], ["Y", 0.3717, 0.4559, 0.0366], ["Zr", 0.0161, 0.2249, 0.9432], ["O", 0.2924, 0.028, 0.8357], ["O", 0.3714, 0.7422, 0.817], ["O", 0.9316, 0.5464, 0.464], ["O", 0.9813, 0.8549, 0.2265], ["O", 0.9342, 0.3661, 0.0147], ["O", 0.1593, 0.6739, 0.4742], ["O", 0.6848, 0.0849, 0.5005], ["Zr", 0.9159, 0.716, 0.1176], ["Y", 0.8387, 0.8841, 0.3598], ["O", 0.3652, 0.467, 0.8103], ["O", 0.0537, 0.1691, 0.1286], ["O", 0.2417, 0.2038, 0.3673], ["Y", 0.5056, 0.4268, 0.3276], ["O", 0.7585, 0.7685, 0.1984], ["O", 0.8866, 0.5392, 0.1864], ["Zr", 0.6764, 0.6312, 0.5859], ["O", 0.822, 0.6609, 0.7071], ["Y", 0.0873, 0.0086, 0.7301], ["Zr", 0.2097, 0.253, 0.1954], ["O", 0.7042, 0.9927, 0.2883], ["O", 0.6631, 0.5328, 0.435], ["O", 0.6897, 0.1932, 0.1327], ["O", 0.9884, 0.8362, 0.994], ["O", 0.3016, 0.8201, 0.3164], ["Zr", 0.8391, 0.8235, 0.8586], ["O", 0.6217, 0.5184, 0.732], ["O", 0.2935, 0.1276, 0.0834], ["Y", 0.1077, 0.9793, 0.0988], ["O", 0.9936, 0.6073, 0.9558], ["Zr", 0.3635, 0.0241, 0.6607], ["O", 0.5889, 0.25, 0.3365], ["O", 0.24, 0.5913, 0.0137], ["O", 0.0535, 0.2884, 0.4933], ["O", 0.2319, 0.4525, 0.5813], ["O", 0.4432, 0.2823, 0.9656], ["Y", 0.3072, 0.7385, 0.6056], ["Y", 0.4131, 0.9072, 0.9256], ["Zr", 0.1203, 0.8012, 0.3436], ["Y", 0.6137, 0.913, 0.5821], ["O", 0.1919, 0.3373, 0.0087], ["Y", 0.0743, 0.4986, 0.0993], ["O", 0.7024, 0.3873, 0.9372], ["O", 0.2242, 0.8829, 0.6711], ["O", 0.437, 0.1295, 0.5201], ["O", 0.092, 0.0695, 0.9239], ["O", 0.1456, 0.6424, 0.7227], ["Y", 0.6435, 0.9415, 0.1172], ["O", 0.7453, 0.9136, 0.7361], ["Zr", 0.4934, 0.1778, 0.1253], ["O", 0.4781, 0.3674, 0.5182]]}, "run_times": ["r²SCAN and HSE06 on the channel's crystal in our DFT code (4 atoms): 11 s on 16 vCPUs (Intel Xeon).", "melt, quench and vibrations of the glass with PET-MAD, 6 runs (100 atoms): 1,414 to 1,990 s each on 4 vCPUs (AMD EPYC).", "r²SCAN relaxation of the glass in our DFT code, 6 runs (100 atoms): 198 to 527 s each on 16 vCPUs (AMD EPYC, Intel Xeon).", "levels of the glass in our DFT code, once with HSE06 and twice with dielectric-dependent PBE0, 6 runs (100 atoms): 188 to 588 s each on 16 vCPUs (AMD EPYC, Intel Xeon).", "melt and quench of the insulator on the channel with PET-MAD, 10 runs (285 atoms): 1,338 to 1,732 s each on 16 vCPUs (AMD EPYC, Intel Xeon).", "r²SCAN relaxation of the stack in our DFT code, 10 runs (375 atoms): 435 to 827 s each on 16 vCPUs (AMD EPYC, Intel Xeon)."]}